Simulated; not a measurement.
{"formula": "As2Se3", "space_group": "P2_1/c", "property": "a dopant's or impurity's charge states, levels and formation energy", "of": {"defect": "Pt on As's site", "site": ["As", "4e", 0.3747, 0.1973, 0.7645]}, "series": ["Guests on As's site in As2Se3 (P2_1/c)", "Pt on As's site in different crystals"], "results": {"r²SCAN+rVV10": {"method": {"name": "r²SCAN+rVV10 supercell at one k-point, searched from several starting structures in PBEsol, corrected for its size, and set against HSE06's band edges, with the energies of the states that are stable or nearly so from a larger supercell of 120 atoms at four k-points", "program": "VASP 6.6.1 for the supercells and the alignment of the band edges, and our DFT code for the host's permittivities, gap in HSE06 and competing phases, with our own scripts for the search, the relaxations and the size correction", "known_error": "As it's run here, against 33 measured levels of 4d and 5d metals on a site (21 in Si or Ge), this method was 0.18 eV off on average, or 14% of the gap (35% at worst), and mostly too high, where guessing mid-gap is 26% off. Any that it didn't find in the gap (5) count as at its edge. That passed our mark. The tests of the method as it's run here weren't blind: the calculation, and our rules for which values count, were refined after results on those cases had been seen, though nothing was fitted to them. Formation energies were checked only for 8 interstitial 3d metals in Si, and were 0.43 eV (16%) from measured ones on average, and mostly too low.", "formation_energies": "They are VASP's, all raised by 0.04 eV, which is our DFT code's difference from it on single points at a charge of 0, each with its own elements. That is because VASP's PAW files here are lighter."}, "values": {"host_band_gap_in_HSE06_eV": 2.0, "stable_charges": [1, 0, -1, -3], "further_charges_may_be_stable": true, "transition_levels": [{"charges": "+1/0", "above_valence_band_eV": 0.54, "below_conduction_band_eV": 1.46}, {"charges": "0/-1", "above_valence_band_eV": 1.24, "below_conduction_band_eV": 0.76}, {"charges": "-1/-3", "above_valence_band_eV": 1.54, "below_conduction_band_eV": 0.45}], "formation_energy_with_fermi_level_at_valence_band_top_eV": {"+3": 2.03, "+2": 1.6, "+1": 1.43, "0": 1.98, "-1": 3.21, "-2": 4.8, "-3": 6.3}, "formation_energy_with_fermi_level_in_mid_gap_eV": 1.98, "growth_for_these_energies": {"favours_the_defect": "most", "chemical_potentials_from_elements_at_0_K_eV": {"Pt": -1.24, "As": -0.28}, "in_equilibrium_with": ["solid PtSe₂ from the Materials Project", "solid PtAs₂ from the Materials Project"]}, "unpaired_electrons": {"+1": 0, "0": 1, "-1": 0, "-3": 0}, "capture_of_a_carrier": {"check_of_the_relaxation_energy": {"method": "r²SCAN+rVV10 in VASP, on its own structures, corrected for each cell's size", "in_the_first_supercell_at_one_k_point_eV": 0.47, "in_120_atoms_with_four_k_points_eV": 0.47}, "charge_before": -1, "captures": "hole", "zero_phonon_line_eV": 1.24, "relaxation_energy_eV": 0.47, "mean_phonon_energy_meV": 10, "huang_rhys_factor": 46.0, "classical_barrier_to_nonradiative_capture_eV": 0.31, "emission_peak_if_radiative_eV": 0.76, "emission_width_at_300_K_eV": 0.37}}, "bader_charges": {"method": "Bader's partition of r²SCAN+rVV10's density in our DFT code, on VASP's structures and spins, in units of e. They are usually much smaller than formal charges.", "by_the_cell's_charge": {"+1": {"guest": 0.13, "atom_that_it_replaces": 0.55, "nearest_neighbours": [{"element": "Se", "count": 5, "mean_charge": -0.21, "in_the_perfect_crystal": -0.35}]}, "0": {"guest": 0.13, "atom_that_it_replaces": 0.55, "nearest_neighbours": [{"element": "Se", "count": 5, "mean_charge": -0.26, "in_the_perfect_crystal": -0.35}]}, "−1": {"guest": -0.01, "atom_that_it_replaces": 0.55, "nearest_neighbours": [{"element": "Se", "count": 4, "mean_charge": -0.29, "in_the_perfect_crystal": -0.35}]}, "−3": {"guest": -0.14, "atom_that_it_replaces": 0.55, "nearest_neighbours": [{"element": "As", "count": 2, "mean_charge": 0.44, "in_the_perfect_crystal": 0.53}, {"element": "Se", "count": 3, "mean_charge": -0.39, "in_the_perfect_crystal": -0.36}]}}}, "second_code": {"method": "Our DFT code repeated the stable states in r²SCAN+rVV10 as single points on VASP's structures and spins, with its own PAW files and its own energies of the elements. It then searched each for a lower electronic state, with the spin free and the atoms held. The structures, the band edges, any change in a larger supercell and any hydrogen-like estimate are taken from the first calculation, so those aren't checked.", "levels_above_valence_band": {"(+1/0)": {"VASP_eV": 0.54, "dft_eV": 0.54, "difference_as_percent_of_the_gap": 0.1}, "(0/−1)": {"VASP_eV": 1.24, "dft_eV": 1.25, "difference_as_percent_of_the_gap": 0.6}, "(−1/−3)": {"VASP_eV": 1.54, "dft_eV": 1.56, "difference_as_percent_of_the_gap": 0.6}}, "formation_energy_from_the_elements_in_mid_gap": {"VASP_eV": 0.97, "dft_eV": 1.01, "difference_as_percent": 3.9}, "search_by_charge": {"+1": "It found no state more than 0.05 eV lower.", "0": "It found no state more than 0.05 eV lower.", "−1": "It found no state more than 0.05 eV lower.", "−3": "It found no state more than 0.05 eV lower."}}, "g0w0": {"method": "Our DFT code ran G₀W₀ from r²SCAN, without spin–orbit coupling, on the host's own cell, with a k-mesh of 4×2×2, and on the defect's closed shells, with the supercell's 60 sites and one k-point. A closed shell's quasiparticle gives the level with the atoms held, and our own code corrects that for the cell's size, taking its charge as a point. VASP's energy of the relaxation that follows is added where an electron leaves, and subtracted where one arrives. A level that takes several electrons at once is the mean of its steps. These levels weren't converged in the cell's size or checked against measurements, and a d or f level can depend strongly on the functional from which G₀W₀ starts.", "host's_gap_eV": 2.13, "levels": {"(+1/0)": {"r²SCAN+rVV10's_level_as_percent_of_HSE06's_gap": 27, "G₀W₀'s_level_above_its_valence_band_eV": 0.59, "as_percent_of_its_gap": 28, "steps": [{"from_charge": 1, "to_charge": 0, "G₀W₀'s_level_with_the_atoms_held_eV": 1.23, "r²SCAN+rVV10's_relaxation_energy_eV": 0.63, "change_in_a_larger_supercell_eV": -0.01}]}, "(0/−1)": {"r²SCAN+rVV10's_level_as_percent_of_HSE06's_gap": 62, "G₀W₀'s_level_above_its_valence_band_eV": 1.3, "as_percent_of_its_gap": 61, "steps": [{"from_charge": -1, "to_charge": 0, "G₀W₀'s_level_with_the_atoms_held_eV": 0.8, "r²SCAN+rVV10's_relaxation_energy_eV": 0.47, "change_in_a_larger_supercell_eV": 0.03}]}, "(−1/−3)": {"r²SCAN+rVV10's_level_as_percent_of_HSE06's_gap": 77, "G₀W₀'s_level_above_its_valence_band_eV": 1.74, "as_percent_of_its_gap": 82, "steps": [{"from_charge": -1, "to_charge": -2, "G₀W₀'s_level_with_the_atoms_held_eV": 2.43, "r²SCAN+rVV10's_relaxation_energy_eV": 0.51, "change_in_a_larger_supercell_eV": -0.06}, {"from_charge": -3, "to_charge": -2, "G₀W₀'s_level_with_the_atoms_held_eV": 1.31, "r²SCAN+rVV10's_relaxation_energy_eV": 0.33, "change_in_a_larger_supercell_eV": -0.02}]}}}}, "HSE06": {"method": {"name": "HSE06 supercell at one k-point, with the atoms relaxed from where r²SCAN+rVV10 left them after a search in PBEsol, and from its own state with a further hole, and corrected for its size, with r²SCAN+rVV10's changes of energy in a larger supercell of 120 atoms at four k-points", "program": "Our DFT code, after the semilocal runs in VASP 6.6.1, with our own scripts for the search, the relaxations and the size correction", "known_error": "As it's run here, against 33 measured levels of 4d and 5d metals on a site (21 in Si or Ge), this method was 0.12 eV off on average, or 10% of the gap (32% at worst), and mostly too high, where guessing mid-gap is 26% off. Any that it didn't find in the gap (6) count as at its edge. That passed our mark. The tests of the method as it's run here weren't blind: the calculation, and our rules for which values count, were refined after results on those cases had been seen, though nothing was fitted to them."}, "values": {"host_band_gap_eV": 2.04, "stable_charges": [1, 0, -1, -2, -3], "transition_levels": [{"charges": "+1/0", "above_valence_band_eV": 0.55, "below_conduction_band_eV": 1.48}, {"charges": "0/-1", "above_valence_band_eV": 1.24, "below_conduction_band_eV": 0.8}, {"charges": "-1/-2", "above_valence_band_eV": 1.63, "below_conduction_band_eV": 0.4}, {"charges": "-2/-3", "above_valence_band_eV": 1.67, "below_conduction_band_eV": 0.36}], "capture_of_a_carrier": {"check_of_the_relaxation_energy": {"method": "r²SCAN+rVV10 in VASP, on its own structures, corrected for each cell's size", "in_the_first_supercell_at_one_k_point_eV": 0.47, "in_120_atoms_with_four_k_points_eV": 0.47}, "charge_before": -1, "captures": "hole", "zero_phonon_line_eV": 1.24, "relaxation_energy_eV": 0.51, "mean_phonon_energy_meV": 11, "huang_rhys_factor": 48.3, "classical_barrier_to_nonradiative_capture_eV": 0.26, "emission_peak_if_radiative_eV": 0.73, "emission_width_at_300_K_eV": 0.38}}}, "DD-RSH-CAM": {"method": {"name": "DD-RSH-CAM supercell at one k-point, with the atoms relaxed from where r²SCAN+rVV10 left them after a search in PBEsol, and from its own state with a further hole, and corrected for its size, with r²SCAN+rVV10's changes of energy in a larger supercell of 120 atoms at four k-points", "program": "Our DFT code, after the semilocal runs in VASP 6.6.1, with our own scripts for the search, the relaxations and the size correction", "known_error": "As it's run here, against 31 measured levels of 4d and 5d metals on a site (21 in Si or Ge), this method was 0.17 eV off on average, or 13% of the gap (32% at worst), and mostly too high, where guessing mid-gap is 25% off. Any that it didn't find in the gap (6) count as at its edge. That passed our mark. It gave no value for 2 more. The tests of the method as it's run here weren't blind: the calculation, and our rules for which values count, were refined after results on those cases had been seen, though nothing was fitted to them."}, "values": {"host_band_gap_eV": 2.16, "stable_charges": [1, 0, -1, -2, -3], "transition_levels": [{"charges": "+1/0", "above_valence_band_eV": 0.59, "below_conduction_band_eV": 1.57}, {"charges": "0/-1", "above_valence_band_eV": 1.28, "below_conduction_band_eV": 0.87}, {"charges": "-1/-2", "above_valence_band_eV": 1.7, "below_conduction_band_eV": 0.46}, {"charges": "-2/-3", "above_valence_band_eV": 1.76, "below_conduction_band_eV": 0.4}], "capture_of_a_carrier": {"check_of_the_relaxation_energy": {"method": "r²SCAN+rVV10 in VASP, on its own structures, corrected for each cell's size", "in_the_first_supercell_at_one_k_point_eV": 0.47, "in_120_atoms_with_four_k_points_eV": 0.47}, "charge_before": -1, "captures": "hole", "zero_phonon_line_eV": 1.28, "relaxation_energy_eV": 0.52, "mean_phonon_energy_meV": 11, "huang_rhys_factor": 48.8, "classical_barrier_to_nonradiative_capture_eV": 0.28, "emission_peak_if_radiative_eV": 0.76, "emission_width_at_300_K_eV": 0.39}}}}, "agreement": "The functionals r²SCAN+rVV10, HSE06 and DD-RSH-CAM agree that this defect can turn positive (a donor level) or negative (an acceptor level), but not on its charges: in r²SCAN+rVV10 it is stable at a charge of +1, 0, −1 and −3; in HSE06 and DD-RSH-CAM at +1, 0, −1, −2 and −3. A level counts here however deep it is, and needn't dope the crystal. Further charges may be stable in r²SCAN+rVV10. Of the levels that can be compared, (0/−1) differs most: r²SCAN+rVV10, HSE06 and DD-RSH-CAM put it 62%, 61% and 59% of the way up their gaps, and differ by 3% of the gap. These results aren't independent: the hybrids start from r²SCAN+rVV10's structures and spins, from each other's, or from their own with a further hole, and try no other charge, and r²SCAN+rVV10 takes HSE06's band edges.", "formation_energy_from_the_elements_in_mid_gap": {"about": "The guest comes from its element at 0 K, and any atom that it replaces returns to its own, so no compound limits their chemical potentials. The Fermi level is in the middle of HSE06's gap, and each method has its own lowest charge there. The elements have r²SCAN's structures and magnetic orders in each method, but for weak moments and moves worth under 0.05 eV, and any change that r²SCAN found in a larger supercell is added in each, unless the notes on HSE06 say otherwise. Unless it's noted otherwise, the r²SCAN and rev-vdW-DF2 values are VASP's, shifted by our DFT code's difference from it on single points in r²SCAN. The HSE06 value comes from the same code and supercells as its levels, with no dispersion forces. The rev-vdW-DF2 value comes from single points in VASP on r²SCAN's structures and spins, at each charge within 0.5 eV of the lowest in r²SCAN. HSE06's and rev-vdW-DF2's formation energies haven't been checked against measurements. HSE06's value rests on elemental Pt, and a hybrid is poorly suited to a metal with partly filled d bands.", "r²SCAN+rVV10": {"program": "VASP, shifted towards our DFT code", "charge": 0, "energy_eV": 1.01}, "HSE06": {"program": "our DFT code", "charge": 0, "energy_eV": 0.74, "by_charge_with_fermi_level_at_valence_band_top_eV": {"+1": 0.19, "0": 0.74, "−1": 1.98, "−2": 3.61, "−3": 5.29}}, "rev-vdW-DF2": {"program": "VASP, shifted towards our DFT code", "charge": 0, "energy_eV": 1.01}, "agreement": {"on_the_sign": "they agree", "spread_eV": 0.27, "spread_as_percent_of_the_mean_size": 29}}, "explaining_quantities": {"about": "These are for the first supercell, and the charges that came out stable, except those whose energy is only an estimate. Each functional relaxes from the last one's structure, and stops once it's predicted to gain under 8 meV more (16 in r²SCAN, after its first step), so distances may be a few hundredths of an Å off its own minimum, or still the last one's. One k-point can split bonds that should be equal, by as much as 6% for a soft centre in a narrow gap, and so a splitting of that size doesn't show a real distortion. A guest's move off its site may be false too. Orbitals are Kohn–Sham ones at the supercell's one k-point, which misses the band edges, and count from that functional's own valence-band top with no correction for the cell's charge, so they aren't transition levels. The nearest atoms needn't all be bonded.", "host_band_edges_on_r²SCAN+rVV10's_structure_with_the_mean_potentials_aligned": {"r²SCAN+rVV10": {"valence_band_top_eV": 0.0, "conduction_band_bottom_eV": 1.48}, "HSE06": {"valence_band_top_eV": -0.25, "conduction_band_bottom_eV": 1.75}}, "host_static_permittivity_in_r²SCAN_principal_values": [7.4, 12.0, 14.9], "r²SCAN+rVV10": {"moments_and_shares": "within VASP's atomic spheres", "nearest_atoms_of_the_replaced_atom_Å": {"Se": [2.41, 2.42, 2.44]}, "by_charge": {"+1": {"nearest_atoms_Å": {"Se": [2.45, 2.47, 2.48, 2.52, 2.75]}, "guest_off_its_site_Å": 0.55, "largest_move_of_a_host_atom_Å": 0.73, "the_cell's_moment_μB": 0, "highest_filled_orbital": {"eV": -0.09, "percent_on_the_guest": 8}, "lowest_empty_orbital": {"eV": 0.95, "percent_on_the_guest": 28}}, "0": {"nearest_atoms_Å": {"Se": [2.46, 2.48, 2.52, 2.6, 2.74]}, "guest_off_its_site_Å": 0.52, "largest_move_of_a_host_atom_Å": 0.56, "the_cell's_moment_μB": 1, "moment_on_the_guest_μB": 0.33, "highest_filled_orbital": {"eV": 0.32, "percent_on_the_guest": 35}, "lowest_empty_orbital": {"eV": 1.0, "percent_on_the_guest": 40}}, "-1": {"nearest_atoms_Å": {"Se": [2.44, 2.46, 2.48, 2.5]}, "guest_off_its_site_Å": 0.54, "largest_move_of_a_host_atom_Å": 0.83, "the_cell's_moment_μB": 0, "highest_filled_orbital": {"eV": 0.49, "percent_on_the_guest": 40}, "lowest_empty_orbital": {"eV": 1.55, "percent_on_the_guest": 15}}, "-3": {"nearest_atoms_Å": {"Se": [2.4, 2.47, 2.58], "As": [2.45, 2.65]}, "guest_off_its_site_Å": 1.22, "largest_move_of_a_host_atom_Å": 0.92, "the_cell's_moment_μB": 0, "highest_filled_orbital": {"eV": 0.43, "percent_on_the_guest": 18}, "lowest_empty_orbital": {"eV": 1.55, "percent_on_the_guest": 1}}}}, "HSE06": {"moments_and_shares": "Hirshfeld's and Voronoi's, in our DFT code", "nearest_atoms_of_the_replaced_atom_Å": {"Se": [2.4, 2.41, 2.43]}, "by_charge": {"+1": {"nearest_atoms_Å": {"Se": [2.44, 2.45, 2.48, 2.5, 2.74]}, "guest_off_its_site_Å": 0.59, "largest_move_of_a_host_atom_Å": 0.75, "the_cell's_moment_μB": 0, "highest_filled_orbital": {"eV": -0.12, "percent_on_the_guest": 3}, "lowest_empty_orbital": {"eV": 1.46, "percent_on_the_guest": 21}}, "0": {"nearest_atoms_Å": {"Se": [2.44, 2.44, 2.5, 2.57, 2.74]}, "guest_off_its_site_Å": 0.54, "largest_move_of_a_host_atom_Å": 0.57, "the_cell's_moment_μB": 1, "moment_on_the_guest_μB": 0.37, "highest_filled_orbital": {"eV": 0.32, "percent_on_the_guest": 24}, "lowest_empty_orbital": {"eV": 1.55, "percent_on_the_guest": 28}}, "-1": {"nearest_atoms_Å": {"Se": [2.43, 2.46, 2.47, 2.48]}, "guest_off_its_site_Å": 0.54, "largest_move_of_a_host_atom_Å": 0.83, "the_cell's_moment_μB": 0, "highest_filled_orbital": {"eV": 0.48, "percent_on_the_guest": 25}, "lowest_empty_orbital": {"eV": 2.15, "percent_on_the_guest": 7}}, "-2": {"nearest_atoms_Å": {"Se": [2.39, 2.42, 2.46, 2.54]}, "guest_off_its_site_Å": 1.86, "largest_move_of_a_host_atom_Å": 0.97, "the_cell's_moment_μB": 1, "moment_on_the_guest_μB": 0.06, "highest_filled_orbital": {"eV": 0.78, "percent_on_the_guest": 6}, "lowest_empty_orbital": {"eV": 1.74, "percent_on_the_guest": 6}}, "-3": {"nearest_atoms_Å": {"Se": [2.39, 2.46, 2.57], "As": [2.42, 2.76]}, "guest_off_its_site_Å": 1.21, "largest_move_of_a_host_atom_Å": 0.96, "the_cell's_moment_μB": 0, "highest_filled_orbital": {"eV": 0.49, "percent_on_the_guest": 12}, "lowest_empty_orbital": {"eV": 2.14, "percent_on_the_guest": 1}}}}, "DD-RSH-CAM": {"moments_and_shares": "Hirshfeld's and Voronoi's, in our DFT code", "nearest_atoms_of_the_replaced_atom_Å": {"Se": [2.4, 2.41, 2.43]}, "by_charge": {"+1": {"nearest_atoms_Å": {"Se": [2.43, 2.45, 2.48, 2.5, 2.76]}, "guest_off_its_site_Å": 0.58, "largest_move_of_a_host_atom_Å": 0.77, "the_cell's_moment_μB": 0, "highest_filled_orbital": {"eV": -0.13, "percent_on_the_guest": 3}, "lowest_empty_orbital": {"eV": 1.62, "percent_on_the_guest": 19}}, "0": {"nearest_atoms_Å": {"Se": [2.44, 2.44, 2.5, 2.58, 2.76]}, "guest_off_its_site_Å": 0.53, "largest_move_of_a_host_atom_Å": 0.57, "the_cell's_moment_μB": 1, "moment_on_the_guest_μB": 0.39, "highest_filled_orbital": {"eV": 0.24, "percent_on_the_guest": 20}, "lowest_empty_orbital": {"eV": 1.7, "percent_on_the_guest": 28}}, "-1": {"nearest_atoms_Å": {"Se": [2.43, 2.46, 2.47, 2.49]}, "guest_off_its_site_Å": 0.54, "largest_move_of_a_host_atom_Å": 0.82, "the_cell's_moment_μB": 0, "highest_filled_orbital": {"eV": 0.42, "percent_on_the_guest": 21}, "lowest_empty_orbital": {"eV": 2.29, "percent_on_the_guest": 6}}, "-2": {"nearest_atoms_Å": {"Se": [2.39, 2.42, 2.45, 2.55]}, "guest_off_its_site_Å": 1.85, "largest_move_of_a_host_atom_Å": 0.96, "the_cell's_moment_μB": 1, "moment_on_the_guest_μB": 0.06, "highest_filled_orbital": {"eV": 0.79, "percent_on_the_guest": 5}, "lowest_empty_orbital": {"eV": 1.89, "percent_on_the_guest": 6}}, "-3": {"nearest_atoms_Å": {"Se": [2.39, 2.46, 2.58], "As": [2.42, 2.79]}, "guest_off_its_site_Å": 1.22, "largest_move_of_a_host_atom_Å": 0.96, "the_cell's_moment_μB": 0, "highest_filled_orbital": {"eV": 0.47, "percent_on_the_guest": 10}, "lowest_empty_orbital": {"eV": 2.27, "percent_on_the_guest": 1}}}}}, "structure": {"host": {"relaxed_in": "r²SCAN+rVV10", "relaxed_by": "our DFT code", "cell": {"a": 4.322, "b": 9.996, "c": 12.807, "beta": 109.2}, "sites": [["As", "4e", 0.108, 0.1757, 0.4892], ["As", "4e", 0.3747, 0.1973, 0.7645], ["Se", "4e", 0.1281, 0.6193, 0.5974], ["Se", "4e", 0.3178, 0.0911, 0.3468], ["Se", "4e", 0.4401, 0.702, 0.3782]], "starting_structure": "a measured one from the Crystallography Open Database"}, "defect_in_r²SCAN+rVV10": {"supercell_vectors_Å": [[0.0, 9.996, 0.0], [0.104, 0.0, 12.094], [12.967, 0.0, 0.006]], "the_16_nearest_atoms_from_the_guest_by_charge_Å": {"+1": [["Se", 1.68, -0.85, 1.57], ["Se", 1.8, 0.62, -1.57], ["Se", -1.79, -0.67, 1.59], ["Se", -0.09, 2.24, 1.14], ["Se", -2.15, 0.84, -1.49], ["As", 0.53, -0.52, -3.26], ["As", -1.51, 1.38, 2.95], ["As", -3.73, -0.09, 0.15], ["Se", -1.97, -3.03, -1.2], ["As", 2.59, 1.08, 2.73], ["Se", 2.23, -3.13, -1.12], ["Se", 0.19, 3.97, -1.93], ["Se", -0.16, 0.01, 4.46], ["Se", -0.14, 1.59, -4.19], ["Se", 4.2, 1.91, 1.08], ["As", 4.83, -0.2, 0.12]], "0": [["Se", 1.7, -0.83, 1.58], ["Se", 1.79, 0.71, -1.56], ["Se", -1.8, -0.79, 1.57], ["Se", -0.23, 2.25, 1.27], ["Se", -2.15, 0.85, -1.47], ["As", 0.55, -0.5, -3.22], ["As", -1.57, 1.24, 2.95], ["As", -3.73, -0.13, 0.15], ["Se", -2.04, -3.03, -1.24], ["As", 2.54, 1.14, 2.7], ["Se", 2.27, -3.05, -1.23], ["Se", 0.26, -4.12, 1.47], ["Se", 0.12, 4.03, -1.9], ["Se", -0.17, 1.59, -4.18], ["Se", -0.15, -0.05, 4.48], ["Se", 4.2, 1.95, 1.09]], "-1": [["Se", -1.04, 2.16, 0.47], ["Se", 1.69, -1.43, 1.06], ["Se", 1.48, 0.77, -1.84], ["Se", -2.01, -0.95, 1.14], ["As", 2.13, 0.6, 2.21], ["As", -2.12, 1.16, 2.38], ["As", 0.1, -0.49, -3.39], ["Se", -2.92, 0.61, -2.13], ["Se", -0.61, -0.11, 4.02], ["As", -4.04, -0.48, -0.31], ["Se", 1.77, -3.28, -1.72], ["Se", 3.82, 1.64, 0.7], ["As", 4.33, -0.45, -0.37], ["Se", -0.26, -4.32, 1.03], ["Se", -2.62, -3.17, -1.73], ["Se", -0.46, 3.91, -2.37]], "-3": [["Se", -1.02, 2.17, 0.04], ["As", -1.66, 0.04, 1.8], ["Se", 1.45, -1.85, 0.75], ["Se", 1.15, 0.34, -2.28], ["As", 1.86, 0.16, 1.88], ["Se", -2.95, -1.78, 0.79], ["Se", 3.51, 1.25, 0.37], ["As", -0.15, -0.99, -3.78], ["Se", -0.7, -1.21, 3.74], ["Se", -3.16, 0.26, -2.47], ["As", 0.53, 3.92, -1.1], ["As", 4.04, -0.8, -0.74], ["As", 0.63, 3.89, 2.08], ["Se", 1.3, -3.7, -2.27], ["Se", -0.97, 3.46, -2.9], ["As", -4.49, -0.78, -0.71]]}}}, "notes": {"on all the methods": ["Charges from +3 to −3 were calculated, in a supercell of 60 atoms whose images lie 10.0 Å apart. There, at one mean-value k-point, away from Γ, VASP relaxed 139 defect structures with PBEsol, and then, with r²SCAN+rVV10, the best at each charge that the defect held. A relaxation stops, often at its first step in the second functional, once it is predicted to gain under 4 meV more in the first or 8 meV in the second (16 after its first step), and that gain is counted. One that runs out of steps may have up to 50 meV left. The size correction (after Kumagai and Oba) uses a static permittivity of 7.4 to 14.9 by axis. Of the structures in PBEsol, 64 began from random distortions on the reported site, at charges of +2, +1, 0, −1, −2 and −3, and six of these came to no usable end. Where PBEsol left other forms near the best there, the lowest few were relaxed in r²SCAN+rVV10 too. Last, five in PBEsol began from the best structure of a nearby charge. That stage, with its finds carried to nearby charges, lowered the first supercell's own state by 0.13 eV at −2 and 0.44 eV at −3. Each of two sites of As had its own search through the charges. The numbers here are for the site As2, on which the defect costs least in r²SCAN+rVV10, to within 0.05 eV, at a charge of 0.", "The levels on the other site are only for information, and are from r²SCAN+rVV10's energies in the first supercell, counted from HSE06's valence-band top. On As1 it costs 0.16 eV more in mid-gap, and has (+1/0) at 0.80 eV; (0/−1) at 0.97 eV; (−1/−2) at 1.58 eV; (−2/−3) at 1.63 eV.", "Only the nearest neighbours are listed, so longer bonds may be left out.", "An element's sites are numbered in the order in which the structure lists them.", "Every value leaves out spin–orbit coupling, which in r²SCAN+rVV10 hardly changes the host's gap. It is strong in the 5d shell of Pt, so any level or spin that involves that shell is less sure.", "The host was relaxed with its symmetry kept. On a coarser k-mesh that both codes took, VASP's gap with the supercell's PAW files differs from our DFT code's in HSE06 by −0.006 eV (−0.3%), and in DD-RSH-CAM by +0.011 eV (+0.5%).", "DD-RSH-CAM's share of exact exchange comes from the electronic permittivity in r²SCAN, and wasn't made self-consistent. Fitted to the screening in the random-phase approximation on r²SCAN's bands, its inverse range is 1.20 Å⁻¹.", "The search can still miss a lower structure. In 91 settled defects of a random sample, twelve further random starting structures at each charge that they held lowered the least energy at some Fermi level by over 0.1 eV in 11, in r²SCAN's first supercell. The median of those falls was 0.4 eV (17% of the gap), and the largest 1.9 eV. Counting unstable charges too, 27 of 424 states fell by over 0.1 eV. This record's values include no such further random structures.", "At a charge of −2 and −3, the stage with random starts replaced the search's earlier state, for a gain of under 0.5 eV. That earlier state didn't go on to any larger supercell or hybrid, where it could be the lower. ", "To scale any error here, 0.1 eV is 5% of this crystal's gap in HSE06. The tests and other runs of ours that the methods' notes cite mostly used earlier builds of the programs."], "on r²SCAN+rVV10": ["Aligned by the mean electrostatic potential, HSE06's valence-band top lies 0.25 eV below r²SCAN+rVV10's, and its conduction-band bottom 0.26 eV above r²SCAN+rVV10's, whose gap is 1.48 eV with the supercell's settings. Unless it is said below, a deep level stays put while those edges move, so its depth changes by that edge's shift.", "With r²SCAN+rVV10, VASP also relaxed the states that are stable or nearly so in a larger supercell, of 120 atoms whose images lie 15.7 Å apart, and corrected them likewise. That changed their energies by −0.03 eV at +1, −0.04 eV at 0, −0.01 eV at −1, −0.06 eV at −2 and −0.08 eV at −3. In that cell they and the perfect crystal were last relaxed with four k-points in place of one, which by itself changed their energies by up to 0.02 eV. One more state was run in that cell, but at a charge of +2, a carrier that was held in the first cell didn't stay localised there by our test, which can be too strict, so its energy is less sure. The results include those changes, while the structures and the relaxation that follows a capture are the first cell's. Any other charge takes the change of the nearest one that was repeated. Counting from the valence-band top, the first cell alone gave (+1/0) at 0.55 eV; (0/−1) at 1.20 eV; (−1/−3) at 1.58 eV.", "The level (−1/−3) takes more than one electron at once, but there the charge −2 lies 0.05 eV higher, so near that a negative U isn't shown.", "At a charge of +1, it has 5 Se at 2.45 to 2.75 Å, where As had 3 Se at 2.41 to 2.44 Å, and lies 0.6 Å off the site, and 2 Se atoms have moved 0.6 to 0.7 Å off their sites. At a charge of 0, with one unpaired electron and 75% of the atoms' spin on one Pt and one Se, it has 5 Se at 2.46 to 2.74 Å, where As had 3 Se at 2.41 to 2.44 Å, and lies 0.5 Å off the site. At a charge of −1, it has 4 Se at 2.44 to 2.50 Å, where As had 3 Se at 2.41 to 2.44 Å, and lies 0.5 Å off the site, and 2 Se atoms have moved 0.7 to 0.8 Å off their sites. At a charge of −3, it has 3 Se at 2.40 to 2.58 Å and 2 As at 2.45 to 2.65 Å, where As had 3 Se at 2.41 to 2.44 Å, and lies 1.2 Å off the site, and one Se atom has moved 0.9 Å away from the defect's site.", "At a charge of +3 it or the atoms near it can rearrange, but the best such structure that was found misses being stable by 0.60 eV where it comes nearest: it has 5 Se at 2.42 to 2.64 Å, where As had 3 Se at 2.41 to 2.44 Å, and lies 1.0 Å off the site, and one Se atom has moved 1.1 Å towards the defect's site, and two Se have formed a bond of 2.43 Å.", "At a charge of −1 the defect can capture a hole from the valence-band top, which frees 1.24 eV. The atoms then move, by 15.6 amu^½ Å in mass-weighted distance, and give 0.47 eV to phonons, so the emission peaks at 0.76 eV. Of that relaxation, 0.03 eV is the correction for the cell's size, mostly for the ions' polarisation beyond it. The motion and its forces are only those within the cell. By the forces that set off that motion, the phonons' mean energy is 10 meV, and so the Huang–Rhys factor is 46. That makes the band 0.16 eV wide at half its height in the cold, and 0.37 eV at 300 K. The two states' parabolas cross 0.31 eV up, which is the classical barrier to capture without light. Any error in HSE06's gap passes into these energies. Stiff modes rule the phonons' mean energy, so the Huang–Rhys factor is a lower bound. This isn't the light of a transition within Pt's own d or f shells, which wasn't calculated. In our tests of an earlier version of this method in GaN, emission peaks were 0.15 to 0.9 eV too low, or 4 to 26% of its gap.", "Where Pt has a partly filled d or f shell, its levels are less sure, since r²SCAN misplaces such a shell.", "The chemical potentials rest on energies at 0 K in r²SCAN+rVV10, by our DFT code, of the elements, the host and any competing phases, each relaxed within its symmetry and searched for lower magnetic states in small cells. Those phases were picked from lists of known and predicted crystals by earlier calculations and learned potentials' estimates, so one may have been missed. Unmeasured cells that seem to be only the host with a little of the guest weren't counted."], "on HSE06": ["Our DFT code then relaxed the perfect cell and eight of the defect's structures in HSE06, on the same lattice but without dispersion forces. The perfect cell's atoms moved by up to 0.03 Å, which gained 0.11 eV, and the defect's structures were given the same moves beforehand. The valence-band top and the gap of 2.04 eV are HSE06's by our DFT code for the crystal's own cell, whose atoms were relaxed likewise, but on a k-mesh and with its symmetry kept. That widened the gap by 0.04 eV.", "At each structure's end our DFT code searched for a lower electronic state, with the net spin free. The atoms were held in that search, so it can miss a state that is lower only once they have moved. For the states that count it found none more than 0.03 eV lower.", "At a charge of +1 the defect was also relaxed from this hybrid's state at a charge of 0, with a further hole put on another Se nearby, which gave no clearly lower state with that hole trapped.", "With r²SCAN+rVV10, VASP also relaxed the states that are stable or nearly so in a larger supercell, of 120 atoms whose images lie 15.7 Å apart, and corrected them likewise. That changed their energies by −0.03 eV at +1, −0.04 eV at 0, −0.01 eV at −1, −0.06 eV at −2 and −0.08 eV at −3. In that cell they and the perfect crystal were last relaxed with four k-points in place of one, which by itself changed their energies by up to 0.02 eV. One more state was run in that cell, but at a charge of +2, a carrier that was held in the first cell didn't stay localised there by our test, which can be too strict, so its energy is less sure. HSE06 wasn't run in that cell, and its energies at those charges are given the same changes. Any other charge takes the change of the nearest one that was repeated.", "As the Fermi level rises through the gap, the defect's charge goes from +1 to 0, then −1, then −2, then −3. (+1/0) lies 0.55 eV above the valence-band top and 1.48 eV below the conduction-band bottom. (0/−1) lies 1.24 eV above the valence-band top and 0.80 eV below the conduction-band bottom. (−1/−2) lies 1.63 eV above the valence-band top and 0.40 eV below the conduction-band bottom. (−2/−3) lies 1.67 eV above the valence-band top and 0.36 eV below the conduction-band bottom.", "Counting from the valence-band top, the study from r²SCAN+rVV10's energies, in HSE06's gap of 2.00 eV on r²SCAN's structure, has (+1/0) at 0.54 eV; (0/−1) at 1.24 eV; (−1/−3) at 1.54 eV.", "At a charge of +1, it has 5 Se at 2.44 to 2.74 Å, where As had 3 Se at 2.40 to 2.43 Å, and lies 0.6 Å off the site, and 2 Se atoms have moved 0.6 to 0.7 Å off their sites. At a charge of 0, with one unpaired electron and 70% of the atoms' spin on one Pt and one Se, it has 5 Se at 2.44 to 2.74 Å, where As had 3 Se at 2.40 to 2.43 Å, and lies 0.5 Å off the site. At a charge of −1, it has 4 Se at 2.43 to 2.48 Å, where As had 3 Se at 2.40 to 2.43 Å, and lies 0.5 Å off the site, and 2 Se atoms have moved 0.7 to 0.8 Å off their sites. At a charge of −2, with one unpaired electron and 48% of the atoms' spin on one As, it has 4 Se at 2.39 to 2.54 Å, where As had 3 Se at 2.40 to 2.43 Å, and lies 1.9 Å off the site, and 2 Se atoms have moved 0.9 to 1.0 Å off their sites. At a charge of −3, it has 3 Se at 2.39 to 2.57 Å and 2 As at 2.42 to 2.76 Å, where As had 3 Se at 2.40 to 2.43 Å, and lies 1.2 Å off the site, and one Se atom has moved 1.0 Å away from the defect's site.", "At a charge of +3 it can rearrange, but the best such structure that was found misses being stable by 0.44 eV where it comes nearest: it has 5 Se at 2.42 to 2.68 Å, where As had 3 Se at 2.40 to 2.43 Å, and lies 1.0 Å off the site, and 2 Se atoms have moved 0.9 to 1.2 Å off their sites, and two Se have formed a bond of 2.39 Å.", "The defect's own relaxation in HSE06 gained 0.07 eV at +3, 0.06 eV at +2, 0.03 eV at +1, 0.02 eV at 0, 0.02 eV at −1, 0.04 eV at −2 and 0.06 eV at −3.", "At a charge of −1 the defect can capture a hole from the valence-band top, which frees 1.24 eV. The atoms then move, by 15.6 amu^½ Å in mass-weighted distance, and give 0.51 eV to phonons, so the emission peaks at 0.73 eV. Of that relaxation, 0.04 eV is the correction for the cell's size, mostly for the ions' polarisation beyond it. The motion and its forces are only those within the cell. By the forces that set off that motion, the phonons' mean energy is 11 meV, and so the Huang–Rhys factor is 48. That makes the band 0.17 eV wide at half its height in the cold, and 0.38 eV at 300 K. The two states' parabolas cross 0.26 eV up, which is the classical barrier to capture without light. Any error in HSE06's gap passes into these energies. Stiff modes rule the phonons' mean energy, so the Huang–Rhys factor is a lower bound. This isn't the light of a transition within Pt's own d or f shells, which wasn't calculated. This hybrid's light, as it's calculated here, wasn't checked against measurement.", "Where Pt has a partly filled d or f shell, its levels are less sure, since its starting structures and spins come from semilocal functionals, and a hybrid too can misplace such a shell.", "The charge −2 is stable by only 0.02 eV, which is within this method's error, so it may not be stable at all.", "The search can miss holes that are trapped on separate anions, and the hybrid was given a further start for them only where its notes say so, on one choice of atoms. So a state with several holes may lie lower than any here, by some tenths of an eV or more, which would move or add levels on the valence band's side.", "A further hole began with its spin parallel to the others. "], "on DD-RSH-CAM": ["Our DFT code then relaxed the perfect cell and eight of the defect's structures in DD-RSH-CAM, on the same lattice but without dispersion forces. The perfect cell's atoms moved by up to 0.03 Å, which gained 0.12 eV, and the defect's structures were given the same moves beforehand. The valence-band top and the gap of 2.16 eV are DD-RSH-CAM's by our DFT code for the crystal's own cell, whose atoms were relaxed likewise, but on a k-mesh and with its symmetry kept. That widened the gap by 0.04 eV. DD-RSH-CAM's share of exact exchange falls from 100% at short range to 11% at long range, which is the inverse of the crystal's electronic permittivity, and is half way between at 0.4 Å.", "At each structure's end our DFT code searched for a lower electronic state, with the net spin free. The atoms were held in that search, so it can miss a state that is lower only once they have moved. For the states that count it found none more than 0.03 eV lower.", "At a charge of +1 the defect was also relaxed from this hybrid's state at a charge of 0, with a further hole put on another Se nearby, which gave no clearly lower state with that hole trapped.", "With r²SCAN+rVV10, VASP also relaxed the states that are stable or nearly so in a larger supercell, of 120 atoms whose images lie 15.7 Å apart, and corrected them likewise. That changed their energies by −0.03 eV at +1, −0.04 eV at 0, −0.01 eV at −1, −0.06 eV at −2 and −0.08 eV at −3. In that cell they and the perfect crystal were last relaxed with four k-points in place of one, which by itself changed their energies by up to 0.02 eV. One more state was run in that cell, but at a charge of +2, a carrier that was held in the first cell didn't stay localised there by our test, which can be too strict, so its energy is less sure. DD-RSH-CAM wasn't run in that cell, and its energies at those charges are given the same changes. Any other charge takes the change of the nearest one that was repeated.", "As the Fermi level rises through the gap, the defect's charge goes from +1 to 0, then −1, then −2, then −3. (+1/0) lies 0.59 eV above the valence-band top and 1.57 eV below the conduction-band bottom. (0/−1) lies 1.28 eV above the valence-band top and 0.87 eV below the conduction-band bottom. (−1/−2) lies 1.70 eV above the valence-band top and 0.46 eV below the conduction-band bottom. (−2/−3) lies 1.76 eV above the valence-band top and 0.40 eV below the conduction-band bottom.", "Counting from the valence-band top, the study from r²SCAN+rVV10's energies, in HSE06's gap of 2.0 eV, has (+1/0) at 0.54 eV; (0/−1) at 1.24 eV; (−1/−3) at 1.54 eV. That puts (+1/0) 1.45 eV, (0/−1) 0.76 eV and (−1/−3) 0.45 eV below HSE06's conduction-band bottom.", "At a charge of +1, it has 5 Se at 2.43 to 2.76 Å, where As had 3 Se at 2.39 to 2.43 Å, and lies 0.6 Å off the site, and 2 Se atoms have moved 0.6 to 0.8 Å off their sites, and two Se have formed a bond of 2.88 Å. At a charge of 0, with one unpaired electron and 72% of the atoms' spin on one Pt and one Se, it has 5 Se at 2.44 to 2.76 Å, where As had 3 Se at 2.39 to 2.43 Å, and lies 0.5 Å off the site. At a charge of −1, it has 4 Se at 2.43 to 2.49 Å, where As had 3 Se at 2.39 to 2.43 Å, and lies 0.5 Å off the site, and 2 Se atoms have moved 0.7 to 0.8 Å off their sites. At a charge of −2, with one unpaired electron and 47% of the atoms' spin on one As, it has 4 Se at 2.39 to 2.55 Å, where As had 3 Se at 2.39 to 2.43 Å, and lies 1.9 Å off the site, and 2 Se atoms have moved 0.9 to 1.0 Å off their sites. At a charge of −3, it has 3 Se at 2.39 to 2.58 Å and 2 As at 2.42 to 2.79 Å, where As had 3 Se at 2.39 to 2.43 Å, and lies 1.2 Å off the site, and one Se atom has moved 1.0 Å away from the defect's site.", "At a charge of +3 it can rearrange, but the best such structure that was found misses being stable by 0.25 eV where it comes nearest: it has 5 Se at 2.42 to 2.70 Å, where As had 3 Se at 2.39 to 2.43 Å, and lies 1.0 Å off the site, and 2 Se atoms have moved 0.9 to 1.2 Å off their sites, and two Se have formed a bond of 2.38 Å.", "The defect's own relaxation in DD-RSH-CAM gained 0.09 eV at +3, 0.08 eV at +2, 0.03 eV at +1, 0.02 eV at 0, 0.03 eV at −1, 0.04 eV at −2 and 0.07 eV at −3.", "At a charge of −1 the defect can capture a hole from the valence-band top, which frees 1.28 eV. The atoms then move, by 15.5 amu^½ Å in mass-weighted distance, and give 0.52 eV to phonons, so the emission peaks at 0.76 eV. Of that relaxation, 0.04 eV is the correction for the cell's size, mostly for the ions' polarisation beyond it. The motion and its forces are only those within the cell. By the forces that set off that motion, the phonons' mean energy is 11 meV, and so the Huang–Rhys factor is 49. That makes the band 0.18 eV wide at half its height in the cold, and 0.39 eV at 300 K. The two states' parabolas cross 0.28 eV up, which is the classical barrier to capture without light. Any error in DD-RSH-CAM's gap passes into these energies. Stiff modes rule the phonons' mean energy, so the Huang–Rhys factor is a lower bound. This isn't the light of a transition within Pt's own d or f shells, which wasn't calculated. This hybrid's light, as it's calculated here, wasn't checked against measurement.", "Where Pt has a partly filled d or f shell, its levels are less sure, since its starting structures and spins come from semilocal functionals, and a hybrid too can misplace such a shell.", "The charge −2 is stable by only 0.03 eV, which is within this method's error, so it may not be stable at all.", "The search can miss holes that are trapped on separate anions, and the hybrid was given a further start for them only where its notes say so, on one choice of atoms. So a state with several holes may lie lower than any here, by some tenths of an eV or more, which would move or add levels on the valence band's side.", "A further hole began with its spin parallel to the others. "]}, "run_times": ["HSE06 single point, with a search for lower states, in our DFT code, 2 runs (60 atoms): 424 to 561 s each on 8 vCPUs (AMD EPYC, Intel Xeon).", "HSE06 relaxation, with a search for lower states, in our DFT code, 9 runs (60 atoms): 377 to 1,825 s each on 8 vCPUs (AMD EPYC, Intel Xeon).", "HSE06 band edges of the host in our DFT code, 2 runs (20 atoms): 47 to 55 s each on 16 vCPUs (AMD EPYC, Intel Xeon).", "HSE06 relaxation of the host's own cell in our DFT code (20 atoms): 133 s on 8 vCPUs (Intel Xeon).", "DD-RSH-CAM single point, with a search for lower states, in our DFT code, 2 runs (60 atoms): 515 to 1,753 s each on 8 vCPUs (AMD EPYC, Intel Xeon).", "DD-RSH-CAM relaxation, with a search for lower states, in our DFT code, 9 runs (60 atoms): 608 to 2,989 s each on 8 vCPUs (AMD EPYC, Intel Xeon).", "DD-RSH-CAM band edges of the host in our DFT code, 2 runs (20 atoms): 36 to 51 s each on 16 vCPUs (AMD EPYC).", "DD-RSH-CAM relaxation of the host's own cell in our DFT code (20 atoms): 84 s on 8 vCPUs (AMD EPYC).", "HSE06 single point of a reference in our DFT code, 2 runs (1 to 2 atoms): 9 to 73 s each on 8 vCPUs (AMD EPYC, Intel Xeon).", "r²SCAN+rVV10 single point, with a search for lower states, in our DFT code, 5 runs (60 atoms): 123 to 401 s each on 8 vCPUs (AMD EPYC, Intel Xeon).", "r²SCAN+rVV10 single point of a reference in our DFT code, 2 runs (1 to 2 atoms): 4 to 6 s each on 8 vCPUs (AMD EPYC).", "G₀W₀ of the host in our DFT code (20 atoms): 173 s on 16 vCPUs (Intel Xeon).", "G₀W₀ of a doped supercell in our DFT code, 3 runs (60 atoms): 116 to 267 s each on 16 vCPUs (AMD EPYC, Intel Xeon)."]}